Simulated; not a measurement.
{"formula": "CuNi2GeO6", "space_group": "R3", "property": "magnetic moments under pressure", "method": {"name": "r²SCAN+U (U = 2.4 eV on Ni), from cells of slightly less and more volume with the shape and atoms relaxed, at 0 K", "program": "dft", "known_error": "In our tests of r²SCAN on three strongly magnetic metals, the net moment's fall with pressure was within 12% of the measured one in two of them, but three times too small in YFe₂, and in 29 crystals whose d ln m/d ln V was 1 or more, another meta-GGA found no magnetic order in half, and typically differed by a factor of two in the rest."}, "notes": ["The remaining notes are on the crystal's structure and ground state.", "r²SCAN binds monovalent Cu in oxides too weakly against divalent Cu and the metal, by about 0.1 eV for each Cu atom in our test against measurement. So it makes Cu₂O unstable against CuO and Cu, though the real one is stable.", "r²SCAN+U can choose the wrong magnetic order, or give one to a crystal that really has none."], "caution": "The crystal's structure or ground state is in some doubt; see the notes after the results.", "structure": {"cell": {"a": 4.931, "c": 13.428}, "sites": [["Cu", "3a", 0, 0, 0], ["Ni", "3a", 0, 0, 0.1996], ["Ni", "3a", 0, 0, 0.7046], ["Ge", "3a", 0, 0, 0.5034], ["O", "9b", 0.0145, 0.3644, 0.7732], ["O", "9b", 0.0351, 0.6683, 0.2673]], "relaxed_in": "r²SCAN+U (U = 2.4 eV on Ni)", "starting_structure": "a calculated one from the Alexandria database"}, "values": {"log_moment_slope_with_log_volume": 0.66, "hydrostatic_bulk_modulus_GPa": 208}, "ground_state": {"method": "r²SCAN+U", "program": "dft", "energy_above_hull_meV_per_atom": 84, "magnetic_order": "ferrimagnetic"}, "notes_on_the_results": {"notes": ["With 2% less and more volume (steps of 0.02 in ln V), and the shape and atoms relaxed, in the same magnetic order, the pressure changes by +4.37 and −3.96 GPa, which is a bulk modulus of 208 GPa. Each 1% of volume changes a by 0.31% and c by 0.39%.", "The integral of the spin density's size, which is 0.49 μB per atom, changes by −1.31% when squeezed and by +1.32% when stretched, so d ln m/d ln V is 0.66. The net moment doesn't change.", "The remaining notes are on the crystal's structure and ground state.", "The crystal's relaxation began in space group P1 with 10 atoms in the primitive cell, and ended within 0.03 Å of the higher symmetry of space group R3.", "The crystal comes out as a metal with its U, which suits insulators: a U favours moments, and an order of charges or orbitals that would open a gap can be missed."]}, "run_times": {"this_property": ["r²SCAN+U relaxation in a fixed cell, 9 runs (10 atoms, 10×10×10 k-mesh, spin-polarised): from 84 s (2 steps) to 2.6 min (4 steps) on 16 vCPUs (AMD EPYC), summing to 18 min."]}}